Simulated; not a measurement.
{"formula": "Bi4SnS7", "space_group": "Cm", "property": "Bader charges", "method": {"name": "r²SCAN+rVV10, with Bader's analysis of the density", "program": "our DFT code", "known_error": "In our tests on over 100 crystals, our DFT code's and VASP's mean charges of an element differed by 0.01 e in the median, and by about 0.3 e at most, in perchlorates, where our DFT code's match a calculation with all the electrons."}, "notes": ["Sites are numbered by element in the order of the structure's list, and are given only where an element's atoms differ by 0.05 e or more.", "A Bader charge is not an oxidation state: in a salt it's usually smaller, and in an alloy it also counts how the atoms share the space.", "Our own script averages the atoms' charges, and gives any maximum of the density on a bond between two like atoms of a non-metal or metalloid to those atoms.", "The values leave out spin–orbit coupling.", "The remaining notes are on the crystal's structure and ground state.", "Without spin–orbit coupling, the gap in r²SCAN+rVV10 of a compound of Pb, Bi or Po can be far wider than the real one, as it is in PbTe and Bi₂Te₃.", "With spin–orbit coupling a gap in r²SCAN+rVV10 is usually too narrow, so it needn't be nearer the real one than the gap without."], "caution": "The crystal's structure or ground state is in some doubt; see the notes after the results.", "structure": {"cell": {"a": 13.309, "b": 3.944, "c": 11.829, "beta": 103.16}, "sites": [["Bi", "2a", 0, 0, 0], ["Bi", "2a", 0.1171, 0, 0.4364], ["Bi", "2a", 0.3113, 0, 0.1896], ["Bi", "2a", 0.6856, 0, 0.8164], ["Sn", "2a", 0.8733, 0, 0.5639], ["S", "2a", 0.0433, 0, 0.7807], ["S", "2a", 0.2571, 0, 0.642], ["S", "2a", 0.348, 0, 0.9546], ["S", "2a", 0.5078, 0, 0.5071], ["S", "2a", 0.6591, 0, 0.0437], ["S", "2a", 0.7468, 0, 0.349], ["S", "2a", 0.9581, 0, 0.2201]], "relaxed_in": "r²SCAN+rVV10", "starting_structure": "a calculated one from the Alexandria database"}, "values": {"mean_charges_e": {"Bi": 1.36, "Sn": 1.15, "S": -0.94}, "charges_of_unlike_sites_e": {"Bi1": 1.37, "Bi2": 1.33, "Bi3": 1.39, "Bi4": 1.37, "S1": -0.88, "S2": -0.98, "S3": -0.94, "S4": -0.96, "S5": -0.94, "S6": -1.0, "S7": -0.91}, "mean_basin_volumes_Å3": {"Bi": 22.3, "Sn": 21.0, "S": 27.5}}, "ground_state": {"method": "r²SCAN+rVV10", "program": "our DFT code", "energy_above_hull_meV_per_atom": 49, "magnetic_order": "none"}, "notes_on_the_results": {"notes": ["The remaining notes are on the crystal's structure and ground state.", "Another structure of this formula, one built by analogy with a form of SnSb₄S₇, in space group P2_1/m, lies 23 meV per atom below the crystal.", "Spin–orbit coupling takes the ground state's density of states at the Fermi level from 0.00 to 0.04 per eV per atom."]}, "run_times": {"this_property": ["Our DFT code, r²SCAN+rVV10 single point with Bader charges (12 atoms, 150 k-points): 21 s on 16 vCPUs (AMD EPYC)."]}}